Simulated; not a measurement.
{"formula": "Li2ZnSe2", "space_group": "P3m1", "property": "band gap", "method": {"name": "HSE06, without phonons or spin–orbit coupling, but for the values that name the coupling", "program": "dft", "known_error": "In our tests on 150 semiconductors to which it gave 1 to 4 eV, HSE06 missed the measured gap by 0.3 eV on average, and was up to about 1 eV too narrow in ionic ones."}, "notes": ["In our tests on 16 gaps under 4 eV, HSE06 with the coupling was 0.2 eV narrower than measured on average, and it can be 1 eV narrower in an ionic crystal."], "values": {"band_gap_eV": 2.51, "gap_type": "direct", "valence_top_at": "Γ", "conduction_bottom_at": "Γ", "least_direct_gap_eV": 2.51, "band_gap_with_spin_orbit_eV": 2.42}, "structure": {"cell": {"a": 4.051, "c": 6.596}, "sites": [["Li", "1a", 0, 0, 0], ["Li", "1b", "1/3", "2/3", 0.3002], ["Zn", "1c", "2/3", "1/3", 0.7385], ["Se", "1a", 0, 0, 0.6034], ["Se", "1c", "2/3", "1/3", 0.112]], "relaxed_in": "r²SCAN+rVV10", "starting_structure": "a calculated one, made by putting other elements into a structure from the Materials Project or the Crystallography Open Database and relaxing it with the learned potential PET-OMat"}, "ground_state": {"method": "r²SCAN+rVV10", "program": "dft", "energy_above_hull_meV_per_atom": 35, "band_gap_eV": 2.03, "magnetic_order": "none"}, "notes_on_the_results": {"notes": ["The gap with spin–orbit coupling is HSE06's, less the 0.09 eV that the coupling takes from the gap in r²SCAN on this structure."]}, "run_times": {"this_property": ["HSE06 single point (5 atoms, 144 k-points): 10 s on 16 vCPUs (Intel Xeon).", "r²SCAN single point, 2 runs (5 atoms): 9 s (144 k-points) and 14 s (450 k-points) on 4 vCPUs (Intel Xeon).", "r²SCAN single point with band energies, 2 runs (5 atoms, 144 k-points): 9 s (bands at 4 k-points) and 11 s (bands at 103 k-points) on 4 vCPUs (Intel Xeon).", "r²SCAN+SOC single point with band energies (5 atoms, 144 k-points, with a search for the band edges over many further k-points): 7 s on 16 vCPUs (Intel Xeon).", "Together these used 7.4 vCPU-minutes.", "Of these, the runs added for a study of the band edges with spin–orbit coupling (methods run: r²SCAN, r²SCAN+SOC) used 4.7 vCPU-minutes.", "A calculation may also rest on runs that weren't added for it."]}}